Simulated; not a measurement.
{"property": "capture of carriers at a defect's level", "host": "4H-SiC", "formula": "SiC", "space_group": "P6_3mc", "defect": "N on a site of C next to Ti on a site of Si", "symbol": "N_C–Ti_Si", "level": "(+1/0)", "lies_on": "the hexagonal site of C and the quasi-cubic site of Si", "series": ["Capture at the levels of N_C–Ti_Si in 4H-SiC", "Capture at the (+1/0) level of N_C in 4H-SiC, alone and with a neighbouring defect", "Capture at the (+1/0) level of Ti_Si in 4H-SiC, alone and with a neighbouring defect"], "method": "Every value is calculated by DFT, and not measured, in our plane-wave PAW DFT code. Each is under its method's name: the screened hybrid HSE06; DD-r²SCAN, which is r²SCAN with a share of 1/ε∞ = 0.151 of unscreened exact exchange; the middle-range hybrid HISS; or plain r²SCAN, whose gap is too narrow. The cell has 160 sites, on r²SCAN's lattice, with a shifted 2×2×2 k-mesh and smooth cutoffs centred on 480 eV (HSE06 and HISS) and 510 eV (DD-r²SCAN and r²SCAN). Each charge's start came from a search of many sites, shapes and spins in r²SCAN and HSE06, on an earlier build. HSE06 relaxed those starts. To find two states that a downhill path joins, one charge's structure is then given the other charge and relaxed. Each method relaxed both states at those spins, and followed each along the line through the minima, with closed shells kept unpolarised. Lower electronic states were searched for at both minima's structures, and not at the other points. The points take a looser SCF tolerance than the default, which moved a test's energy by under 0.2 meV. Where the carrier leaves its orbital on the defect, the difference of the two curves is extended as a straight line. Levels have Kumagai and Oba's correction (Phys. Rev. B 89, 195205), and count from that method's own band edges. The ions beyond the cell are added, as a second vibration that a point charge displaces, to the relaxation energies, Huang–Rhys factors, light, barriers and cross-sections. Cross-sections follow Alkauskas, Yan and Van de Walle (Phys. Rev. B 90, 075202), on each method's anharmonic curves. All take HSE06's electron–phonon coupling with the bands within 26 meV of the edge, uncorrected for the cell's charge, and a point charge's Sommerfeld factor at HSE06's harmonic mean mass. That analysis is by our own code. There is no spin–orbit coupling, dispersion term, vibrational entropy or narrowing of the gap by vibrations.", "lab_check": {"result": "This kind missed most of the marks that were set before it was compared with measurements. Only its levels passed. The figures are HSE06's, mostly for Si, Ge and GaN, and no gate oxide or silicon nitride was checked.", "levels": "Passed in HSE06 and DD-r²SCAN, and missed in the other two. 55 of 57 were found, and missed by 0.13 eV on average (10% of the gap), and by up to 0.67. DD-r²SCAN's missed by 0.13, HISS's by 0.18 and r²SCAN's by 0.28. Differences within a host missed by 0.14 eV, which is 90% of their mean size, though those over 0.2 eV had the right sign in 93% of pairs. The only three in oxides (Ga₂O₃ and ZnO) were all about 0.4 eV too shallow (34 to 71% of their depth). HSE06's gaps of GaN and AlN are 8% too narrow, and the other hybrids' 5 to 16% too wide. Oxides' gaps may be further off.", "relaxation_energies": "Missed. 20 were too large by 0.17 eV on average (53% of the measured mean), as an offset and not a factor, and the other hybrids' were larger still. In GaN about 0.07 eV of that comes from how the measured ones are defined. Changes within a host were good to 28%, and those over 0.1 eV had the right sign in 96% of pairs. Ten phonon energies were 37% too low, largely as they leave out the ions beyond the cell.", "light": "Missed. All 16 energies were too low, by 0.45 eV on average (17%; DD-r²SCAN's missed by 12% and HISS's by 11%) and by up to 1.3 in ZnO, though changes over 0.2 eV within a host all had the right sign. Ten widths in GaN were within 11% on average, but their order was unreliable.", "cross_sections": "Missed badly. 30 of 44 got a value. The 16 that release under three times their relaxation energy were off by a median factor of 10, and by up to 10⁵. The other 14 were off by a median factor of about 6,000, and by up to 10¹⁰ or more, nearly all too low, as were all 7 at attractive centres.", "barriers": "Missed. The cross-sections' own had a value for only 11, which missed by 0.02 eV on average, or as much as their size. Of the 16 classical barriers on the curves, 8 were under 0.1 eV, and the rest were 0.12 to 2.3 eV. So a high barrier or a small cross-section here doesn't show that the real capture is slow."}, "known_error": "A random sample, of 69 levels of 25 defects, was repeated in HSE06 in a cell about twice as large, at one k-point. In gaps over 2 eV the levels moved by 0.3% of the gap on average, the relaxation energies by 1.5% of their mean and the barriers by 5% of theirs. In narrower gaps those were 1.3%, 7% and 27%, the last mostly in a few cases. Cross-sections typically moved under twofold, but at worst by over 10⁵ (in Ge). By the later, fuller set of those repeats, about one in nine distances between the minima, and one in seven Huang–Rhys factors, moved by 10% or more. Searching 26 crossings in all coordinates changed their barriers by about 20% of their mean, and lowered 5 by over 0.1 eV. In a small cell, VASP's HSE06 repeated 172 sums of the two relaxation energies to 0.3% of their mean in the wider gaps, and to 0.5% in the narrower. In one more it ended in another electronic state, and was 55% higher. A barrier that rests on an extended curve is rough. Searching 61 defects again, with three times the random moves, found a lower state at 7 of their 183 stable charges (4%).", "definitions": "Q is the mass-weighted distance along the straight line from the higher charge's minimum (x = 0) to the lower's (x = 1). A charge's relaxation energy is its energy at the other's structure above its own minimum. Its phonon energy is from the cell's curvature along Q about that minimum, and its Huang–Rhys factor counts the phonons in its relaxation. A barrier on the curves is the least classical energy at which the two states meet, with the carrier at its band's edge. Tunnelling or a crossing off the line can make a real activation energy far lower, and a repulsive centre's field adds to it. Marcus's is (released − λ)²/4λ, for the mean relaxation energy λ, where the two are within twofold. A capture is inverted if it releases more than the final charge's relaxation energy. Light's energies are vertical ones, between the level and that band's edge. They're given where they lie in the gap and both charges keep the carrier on the defect, and don't show that it glows. A width is at half height, for a Gaussian. It takes one vibration along the line for all those in the cell, and so is narrower than they would give wherever soft and stiff ones both take part. A cross-section is for direct capture by many phonons alone, into one final structure, and is the coefficient over √(3kT/m), with the density-of-states mass. It leaves out capture through excited or hydrogen-like states, other vibrations, Auger capture and light, so a real one can be far larger. The carrier is taken to be in its band, though many oxides trap holes by themselves. A host's atom between the sites, with an empty site beside it, has sometimes just swung aside by about 1 Å, with its bonds whole. A small v is a vacancy.", "band_gap_eV": {"HSE06": 3.14, "DD-r²SCAN": 3.5, "HISS": 3.68, "r²SCAN": 2.61}, "level_above_valence_band_eV": {"HSE06": 2.18, "DD-r²SCAN": 2.32, "HISS": 2.21, "r²SCAN": 1.97}, "distance_between_the_minima_u½Å": {"HSE06": 1.0, "DD-r²SCAN": 1.02, "HISS": 0.92, "r²SCAN": 1.07}, "longest_move_of_an_atom_Å": {"HSE06": 0.1, "DD-r²SCAN": 0.11, "HISS": 0.09, "r²SCAN": 0.12}, "part_of_each_relaxation_energy_from_ions_beyond_the_cell_eV": 0.09, "states": [{"charge": 1, "net_spin_μB": 0, "structure_in_HSE06": "One N lies on a 4-fold site of C, with 3 Si at 1.86 to 1.87 Å and 1 Ti at 2.02 Å. One Ti lies on a 4-fold site of Si, with 3 C at 1.98 to 2.01 Å and 1 N at 2.02 Å. Those two atoms are 2.02 Å apart.", "relaxation_energy_eV": {"HSE06": 0.45, "DD-r²SCAN": 0.45, "HISS": 0.5, "r²SCAN": 0.41}, "phonon_energy_meV": {"HSE06": 56, "DD-r²SCAN": 56, "HISS": 65, "r²SCAN": 50}, "Huang_Rhys_factor": {"HSE06": 7.1, "DD-r²SCAN": 7.3, "HISS": 7.0, "r²SCAN": 7.2}}, {"charge": 0, "net_spin_μB": 1, "structure_in_HSE06": "One N lies on a 4-fold site of C, with 3 Si at 1.83 Å and 1 Ti at 2.10 Å. One Ti lies on a 4-fold site of Si, with 3 C at 2.02 to 2.12 Å and 1 N at 2.10 Å. Those two atoms are 2.10 Å apart.", "relaxation_energy_eV": {"HSE06": 0.43, "DD-r²SCAN": 0.43, "HISS": 0.49, "r²SCAN": 0.37}, "phonon_energy_meV": {"HSE06": 53, "DD-r²SCAN": 53, "HISS": 62, "r²SCAN": 46}, "Huang_Rhys_factor": {"HSE06": 7.1, "DD-r²SCAN": 7.3, "HISS": 7.2, "r²SCAN": 6.9}}], "electron_capture": {"reaction": "N_C–Ti_Si(+1) + e⁻ → N_C–Ti_Si(0)", "centre": "attractive", "energy_released_eV": {"HSE06": 0.96, "DD-r²SCAN": 1.18, "HISS": 1.47, "r²SCAN": 0.63}, "barrier_rests_on_an_extended_curve_in": "HSE06, DD-r²SCAN, HISS and r²SCAN", "barrier_on_the_curves_eV": {"r²SCAN": 0.06}, "Marcus's_barrier_eV": {"HSE06": 0.15, "DD-r²SCAN": 0.31, "HISS": 0.49, "r²SCAN": 0.04}, "emitted_light_eV": {"HSE06": 0.53, "DD-r²SCAN": 0.75, "HISS": 0.99, "r²SCAN": 0.26}, "its_width_at_0_K_eV": {"HSE06": 0.39, "DD-r²SCAN": 0.39, "HISS": 0.44}, "absorbed_light_that_frees_the_carrier_eV": {"HSE06": 1.4, "DD-r²SCAN": 1.64, "HISS": 1.97, "r²SCAN": 1.04}, "doubts_on_the_cross_section": "An attractive centre often captures much faster through its hydrogen-like states.", "direct_multiphonon_cross_section_at_300_K_cm²": {"HSE06": 3.4e-16, "DD-r²SCAN": 2.7e-17, "HISS": 2.3e-18, "r²SCAN": 3e-15}, "its_range_among_the_hybrids_in_decades": 2.2, "in_HSE06": {"coupling_eV_per_u½Å": 0.019, "coupling_taken_at": "N_C–Ti_Si(0)", "Sommerfeld_factor_at_300_K": 9.5, "coefficient_at_300_K_cm³_per_s": 6.6e-09, "cross_section_cm²": {"150 K": 5.1e-16, "450 K": 3.3e-16}, "its_activation_energy_near_300_K_eV": -0.01}}, "hole_capture": {"reaction": "N_C–Ti_Si(0) + h⁺ → N_C–Ti_Si(+1)", "centre": "neutral", "energy_released_eV": {"HSE06": 2.18, "DD-r²SCAN": 2.32, "HISS": 2.21, "r²SCAN": 1.97}, "Marcus's_barrier_eV": {"HSE06": 1.74, "DD-r²SCAN": 1.98, "HISS": 1.5, "r²SCAN": 1.6}, "emitted_light_eV": {"HSE06": 1.74, "DD-r²SCAN": 1.87, "HISS": 1.71, "r²SCAN": 1.57}, "its_width_at_0_K_eV": {"HSE06": 0.41, "DD-r²SCAN": 0.41, "HISS": 0.44, "r²SCAN": 0.38}, "absorbed_light_that_frees_the_carrier_eV": {"HSE06": 2.61, "DD-r²SCAN": 2.75, "HISS": 2.69, "r²SCAN": 2.35}, "doubts_on_the_cross_section": "In HSE06 the capture releases over three times its relaxation energy, where one vibration gives far too little, and other routes usually take over.", "direct_multiphonon_cross_section_at_300_K_cm²": {"HSE06": "under 1e-24", "DD-r²SCAN": "under 1e-24", "HISS": "under 1e-24", "r²SCAN": "under 1e-24"}, "in_HSE06": {"coupling_eV_per_u½Å": 0.008, "coupling_taken_at": "N_C–Ti_Si(+1)", "Sommerfeld_factor_at_300_K": 1.0}}, "agreement_between_methods": {"the_level_lies": {"in the gap's upper half": "HSE06, DD-r²SCAN, HISS and r²SCAN"}, "the_lower_barrier_on_the_curves_is": {"the electron's": "HSE06, DD-r²SCAN, HISS and r²SCAN"}, "the_electron's_capture_is": {"inverted": "HSE06, DD-r²SCAN, HISS and r²SCAN"}, "the_hole's_capture_is": {"inverted": "HSE06, DD-r²SCAN, HISS and r²SCAN"}, "range_of_λ_among_the_hybrids_as_percent_of_its_mean": 12}, "atoms_in_HSE06": {"orbital_that_takes_the_carrier": "By Löwdin's projections at x = 0.5 and one k-point, which can make like atoms differ, it has 83% on Ti1 (mostly d), and 1% on the half of the atoms that is furthest from the defect.", "bonds_and_near_distances_that_change_most_Å_from_+1_to_0": ["C4–Ti1 3.009 → 2.889", "C3–Ti1 2.007 → 2.125", "N1–Ti1 2.018 → 2.098", "C1–Ti1 1.977 → 2.018", "Si4–C1 1.872 → 1.832", "Si3–N1 1.870 → 1.831"], "columns": "atom | place at x = 0, in Å from the defect's middle | move to x = 1, in Å | moments at x = 0 and 1, in μB | Bader charges likewise", "nearest_atoms": ["N1 | -0.83 -0.48 -0.30 | -0.05 -0.03 -0.03 | 0.00 0.02 | -2.26 -2.34", "Si1 | -2.27 0.49 0.38 | 0.01 -0.01 0.00 | 0.00 0.01 | 2.90 2.91", "Si2 | -0.71 -2.21 0.38 | -0.01 0.02 0.00 | 0.00 0.01 | 2.90 2.91", "Si3 | -0.72 -0.41 -2.17 | -0.01 -0.01 0.02 | 0.00 0.01 | 2.90 2.91", "C1 | 2.49 -0.43 -0.27 | 0.06 -0.06 -0.02 | 0.00 0.01 | -2.58 -2.71", "C2 | 0.87 2.37 -0.27 | -0.01 0.08 -0.02 | 0.00 0.01 | -2.59 -2.71", "C3 | 0.87 0.50 2.31 | 0.00 0.00 0.02 | 0.00 0.02 | -2.60 -2.72", "C4 | 0.85 0.49 -2.71 | 0.00 0.00 0.03 | 0.00 0.00 | -2.84 -2.83", "Si4 | 2.42 -2.18 0.39 | 0.01 0.00 0.00 | 0.00 0.01 | 2.87 2.88"]}, "curves_in_HSE06": {"columns": "x | Q in u½Å | the cell's energy in eV above its own minimum, of N_C–Ti_Si(+1) | of N_C–Ti_Si(0). Brackets mark a point that the curve leaves out, as one charge's electrons are changing their state there or before it, and a dash one that wasn't obtained.", "points": ["-2.44 | -2.43 | 2.617 | –", "-1.83 | -1.82 | 1.415 | –", "-1.23 | -1.22 | 0.614 | –", "-0.61 | -0.61 | 0.148 | (0.857)", "0.00 | 0.00 | 0.000 | 0.340", "0.25 | 0.25 | 0.023 | 0.192", "0.50 | 0.50 | 0.092 | 0.085", "0.75 | 0.75 | 0.204 | 0.021", "1.00 | 1.00 | 0.358 | 0.000", "1.64 | 1.63 | 0.931 | 0.137", "2.34 | 2.33 | 1.830 | 0.594", "3.07 | 3.06 | 3.035 | 1.393", "3.86 | 3.84 | 4.595 | 2.592"]}, "host_crystal": {"primitive_cell_Å": ["3.0779 0.0000 0.0000", "-1.5390 2.6655 0.0000", "0.0000 0.0000 10.0772"], "supercell_matrix": [[0, 4, 0], [2, -1, -1], [-5, -2, 0]], "nearest_image_Å": 12.3, "means_over_directions_in_r²SCAN": {"optical_permittivity": 6.64, "static_permittivity": 10.0, "mean_longitudinal_optical_phonon_meV": 121}, "masses_of_one_band_and_valley_in_HSE06": {"electron": {"density_of_states": 0.35, "harmonic_mean": 0.34}, "hole": {"density_of_states": 1.6, "harmonic_mean": 0.68}}}, "run_times": ["HSE06 relaxation and search for lower electronic states in our DFT code, 3 runs (160 atoms): 27 to 49 s each on one H100.", "HSE06 in our DFT code: both charges' relaxations, the points of both curves, and the searches for lower electronic states (160 atoms): 291 s on one H100.", "HSE06 relaxation of the perfect supercell, and band edges in the primitive cell, in our DFT code (160 atoms): 14 s on one H200.", "HSE06 electron–phonon couplings with the band edges in our DFT code (160 atoms): 185 s on one H100.", "DD-r²SCAN in our DFT code: both charges' relaxations, the points of both curves, and the searches for lower electronic states (160 atoms): 407 s on one H100.", "DD-r²SCAN relaxation of the perfect supercell, and band edges in the primitive cell, in our DFT code (160 atoms): 15 s on one H200.", "HISS in our DFT code: both charges' relaxations, the points of both curves, and the searches for lower electronic states (160 atoms): 348 s on one H100.", "HISS relaxation of the perfect supercell, and band edges in the primitive cell, in our DFT code (160 atoms): 38 s on one H200.", "r²SCAN in our DFT code: both charges' relaxations, the points of both curves, and the searches for lower electronic states (160 atoms): 1,445 s on 32 vCPUs (Intel Xeon 6975P-C).", "r²SCAN relaxation of the perfect supercell, and band edges in the primitive cell, in our DFT code (160 atoms): 17 s on 32 vCPUs (AMD EPYC)."]}